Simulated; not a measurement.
{"formula": "Ba5Sr", "space_group": "Cm", "property": "electric field gradients and quadrupole couplings", "method": {"name": "r²SCAN", "program": "dft", "known_error": "In our tests on 74 crystals, none a known magnet or with a U, 83 quadrupole couplings lay typically 10% from the measured ones, but small ones can be far off, and in four salts with nearly degenerate d orbitals Fe's Mössbauer splittings were mostly 1.6 to 3 times too large."}, "notes": ["The gradients are for atoms at rest. Vzz is the tensor's principal value of largest size. A coupling is the size of eQVzz/h, for the isotope's tabulated quadrupole moment Q (Stone, IAEA, INDC(NDS)-0833, 2021). A site's number counts its element's sites in the structure's order.", "The gradients are those of the magnetic state, whose order, uneven filling of the orbitals or slight distortion can give a site a gradient or an asymmetry that the structure's symmetry forbids. Where it makes a site's atoms differ, the largest is given. An NQR line leaves out the hyperfine field of that order, which would split it."], "caution": "Some of these results are doubtful; see the notes after them.", "structure": {"cell": {"a": 16.506, "b": 4.563, "c": 10.718, "beta": 103.99}, "sites": [["Ba", "2a", 0, 0, 0], ["Ba", "2a", 0.053, 0, 0.6034], ["Ba", "2a", 0.3291, 0, 0.6573], ["Ba", "2a", 0.3839, 0, 0.2729], ["Ba", "2a", 0.7212, 0, 0.9397], ["Sr", "2a", 0.6633, 0, 0.3277]], "relaxed_in": "r²SCAN", "starting_structure": "a calculated one from the Alexandria database"}, "values": {"sites": {"Ba1": {"Vzz_1e21_V_per_m2": 2.64, "asymmetry": 0.67, "isotope": "137Ba", "quadrupole_coupling_size_MHz": 15.1, "highest_NQR_line_MHz": 8.08}, "Ba2": {"Vzz_1e21_V_per_m2": 2.69, "asymmetry": 0.13, "isotope": "137Ba", "quadrupole_coupling_size_MHz": 15.4, "highest_NQR_line_MHz": 7.7}, "Ba3": {"Vzz_1e21_V_per_m2": 2.69, "asymmetry": 0.4, "isotope": "137Ba", "quadrupole_coupling_size_MHz": 15.3, "highest_NQR_line_MHz": 7.87}, "Ba4": {"Vzz_1e21_V_per_m2": 2.61, "asymmetry": 0.12, "isotope": "137Ba", "quadrupole_coupling_size_MHz": 14.9, "highest_NQR_line_MHz": 7.46}, "Ba5": {"Vzz_1e21_V_per_m2": 2.62, "asymmetry": 0.28, "isotope": "137Ba", "quadrupole_coupling_size_MHz": 14.9, "highest_NQR_line_MHz": 7.57}, "Sr": {"Vzz_1e21_V_per_m2": 1.67, "asymmetry": 0.35, "isotope": "87Sr", "quadrupole_coupling_size_MHz": 12.3, "highest_NQR_line_MHz": 2.03}}}, "ground_state": {"method": "r²SCAN", "program": "dft", "energy_above_hull_meV_per_atom": 0, "magnetic_order": "ferromagnetic", "kind_of_order_is_decided_in_this_method": false}, "notes_on_the_results": {"notes": ["At Sr, a coarser mesh of k-points may change the gradient by up to a quarter, or by 0.04 × 10²¹ V/m² where it is small.", "The remaining notes are on the crystal's structure and ground state.", "The magnetic order is undecided, since no order with opposed spins was tried. DFT often gives a metal weak moments that the real one lacks, so this one's may not be real."]}, "run_times": {"this_property": ["r²SCAN single point with electric field gradients, 2 runs (6 atoms, spin-polarised): 16 min (480 k-points) and 17 min (1,120 k-points) on 16 vCPUs."]}}